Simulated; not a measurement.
{"material": "amorphous SiO₂/largely crystalline HfO₂ with an oxide layer of 75% W and 25% Y", "family": "dipole layers between amorphous silica and largely crystalline hafnia", "design": {"dopant": "Y", "codopant": "W", "share": 75}, "added_cations_1e14_per_cm2": {"W": 5.44, "Y": 1.81}, "method": "Learned potentials made this structure. NEP89 quenched the two films, and PET-MAD relaxed them, and then, with every mass set to 25 u, melted the middle of the stack at 5000 K, held it at 3200 K for 4.5 ps, cooled it to 1400 K in 9 ps and then to 100 K, and relaxed it. r²SCAN at 500 eV (PAW, Γ point, dipole correction) then relaxed it for up to 12 steps, towards 0.12 eV/Å. Atoms tagged 0 stayed where the potentials put them, and those tagged 2 moved as one body. The undoped stacks' and crystalline oxides' values were calculated beforehand in the DFT code, with the same PAW files. A threshold shift is the vacuum step of a blank, which is the same stack with a layer of HfO₂, less this stack's.", "check_against_measurements": "This method missed its check: for six elements, differences between mean shifts were 0.32 V off, where 0.25 was allowed and predicting no change gives 0.44. That supports a large change's direction, and not its size. The other quantities are unchecked. No measured shift was compared for W. Measured with Y alone, in other stacks: −0.14 V for 0.1 nm of its oxide, and −0.22 V for 0.7 nm (Zheng et al., IEEE Transactions on Electron Devices, 2022).", "limits": "There is no silicon channel, gate metal or fixed charge, and the layer was put at the interface by hand. The potentials have no explicit long-range electrostatics. PET-MAD's energies favour large dipoles more than r²SCAN's do, so it probably exaggerates differences between layers. The slab's free faces can set its gap. The melt's height is fixed by an assumed volume for each oxide, which the added thickness mostly repeats.", "note": "This is one small glass. Its step scatters from glass to glass by 0.6 to 1.2 V, depending on the layer, so only the mean of many is a prediction. A state's shares are as the DFT code divides it among the atoms, and another division would give other shares.", "zero_of_the_shifts": "The blank only adds HfO₂ to HfO₂, which should shift nothing, yet its vacuum step lies 0.26 ± 0.05 V from that of the stack with no layer, for an unknown cause. So the zero of these shifts is unsure by about that much, and those from the blank were mostly more negative than the measured ones. This layer's mean shift is negative from the blank and positive from the stack with no layer, so the calculation doesn't show which way it moves a threshold.", "threshold_shift_of_all_cells_V": {"mean": -0.235, "standard_error": 0.076, "cells": 127, "mean_from_the_stack_with_no_layer": 0.027}, "r2SCAN": {"vacuum_step_hafnia_less_silica_eV": -2.371, "slab_gap_eV": 2.093, "highest_filled_state_shares": {"O": 0.96, "Si": 0.03, "Hf": 0.0, "W": 0.0, "Y": 0.01}, "lowest_empty_state_shares": {"O": 0.38, "Si": 0.01, "Hf": 0.01, "W": 0.6, "Y": 0.01}, "threshold_shift_V": 0.53, "largest_force_left_eV_per_angstrom": 0.074, "dopants": {"W": {"effective_coordination_number": 4.18, "oxygen_bond_angstrom": 1.807, "share_of_its_oxygens_on_Si": 0.21, "share_of_its_oxygens_on_Hf": 0.38}, "Y": {"effective_coordination_number": 3.99, "oxygen_bond_angstrom": 2.174, "share_of_its_oxygens_on_Si": 0.3, "share_of_its_oxygens_on_Hf": 0.2}}, "Si_O_Si_bridges": 44, "oxygens_on_one_Si": 8, "O_O_bonds": 0}, "structure_from_the_learned_potentials": {"cell_angstrom": [10.5, 10.5, 31.0], "elements": "O Si O Si O O Si Si O Si O Si O O O O Si O O O O Si Si O O O Si O O O O O Si O O O O Si O O O O Si O O Si Si Si O O O Si O O Si O O O O O O Si Si O O O O O Si Si Si Si O Hf O O Hf O O O Hf Hf O O O Hf O Hf O Hf O O Hf O O O O Hf O O O O O Hf Hf O O Hf Hf O O Hf Hf O Hf O O Hf O O O O O O O O Hf O Hf O Hf O O O O O O Hf O O O Hf Hf Hf W W O O O W O O O O O W O O O W O O Y O O W O Y O O O O O", "tags": "00111000011111000101011110011001010101110110101111110011011000000000001111222222211212111121222212111111212122222222212111122221112212121111211111111111111111111111111111111", "positions_angstrom": [[10.264, 2.8, 5.691], [2.263, 7.018, 7.236], [4.984, 1.098, 15.768], [8.339, 5.884, 12.292], [4.067, 8.073, 10.76], [3.798, 2.827, 8.481], [10.419, 5.594, 7.731], [8.931, 3.667, 6.2], [3.517, 6.931, 6.233], [6.78, 8.212, 13.83], [5.853, 1.919, 9.835], [4.441, 2.668, 9.956], [2.608, 3.938, 12.655], [5.504, 10.209, 11.138], [2.628, 7.058, 8.816], [5.298, 7.05, 8.056], [6.586, 6.3, 8.649], [7.675, 7.233, 12.912], [7.691, 7.498, 8.714], [8.865, 6.264, 10.783], [1.378, 5.684, 7.052], [2.208, 10.392, 13.558], [4.575, 9.126, 11.865], [9.178, 2.515, 10.228], [0.089, 0.445, 10.78], [4.754, 1.205, 6.539], [3.985, 2.627, 6.876], [7.878, 0.328, 10.218], [0.658, 7.934, 21.654], [5.816, 10.239, 8.51], [1.142, 0.468, 6.322], [5.39, 8.464, 13.055], [9.658, 3.0, 8.761], [3.27, 9.787, 12.548], [2.437, 2.69, 6.328], [9.87, 8.42, 14.63], [10.167, 6.987, 8.508], [5.672, 5.155, 11.442], [4.798, 4.035, 10.688], [6.433, 7.715, 15.29], [7.506, 3.908, 5.414], [1.5, 8.513, 10.804], [6.303, 0.374, 9.913], [3.308, 9.922, 7.632], [8.947, 0.935, 12.613], [5.055, 7.336, 6.469], [0.439, 9.522, 10.139], [9.038, 7.354, 9.613], [6.178, 6.028, 10.18], [4.762, 2.491, 13.235], [9.51, 8.763, 10.189], [2.942, 5.541, 12.633], [1.452, 8.335, 6.728], [1.031, 9.946, 8.728], [2.632, 7.434, 10.375], [3.392, 1.958, 11.002], [5.306, 8.948, 6.246], [2.38, 6.083, 11.203], [4.6, 5.708, 12.55], [5.923, 6.235, 5.604], [10.247, 4.506, 8.914], [1.723, 9.815, 7.306], [6.281, 4.722, 6.175], [6.855, 5.044, 7.664], [4.933, 3.802, 6.247], [8.547, 2.899, 7.583], [9.44, 5.187, 6.51], [0.447, 2.175, 8.176], [0.943, 2.064, 6.607], [4.836, 10.209, 7.204], [3.234, 2.482, 12.532], [9.108, 1.07, 11.011], [1.578, 5.881, 19.708], [0.53, 9.353, 20.148], [0.6, 6.402, 25.523], [0.595, 8.844, 25.584], [9.35, 2.456, 25.162], [2.346, 6.451, 23.564], [4.096, 6.401, 25.521], [2.347, 1.204, 23.58], [2.346, 7.697, 25.153], [4.421, 3.954, 20.065], [7.644, 2.612, 21.802], [9.346, 9.176, 23.771], [7.462, 9.198, 18.063], [5.849, 2.456, 25.162], [3.917, 0.075, 21.818], [5.972, 1.427, 21.478], [3.965, 5.325, 21.662], [2.319, 6.779, 21.498], [5.844, 6.455, 23.563], [2.186, 6.244, 13.848], [0.599, 5.038, 24.046], [2.347, 3.922, 23.765], [7.598, 8.844, 25.586], [0.598, 3.6, 25.581], [7.681, 0.084, 21.909], [9.347, 7.7, 25.154], [6.031, 2.76, 19.895], [4.075, 7.886, 21.696], [7.529, 7.843, 21.396], [5.543, 7.922, 19.629], [4.224, 2.589, 21.636], [9.32, 6.775, 21.427], [4.097, 10.29, 24.062], [0.698, 0.067, 21.841], [9.35, 6.452, 23.567], [0.418, 4.1, 20.299], [7.598, 10.292, 24.064], [5.849, 3.926, 23.767], [7.598, 1.158, 25.539], [2.348, 2.454, 25.162], [0.597, 10.29, 24.063], [9.351, 3.922, 23.763], [7.601, 5.038, 24.044], [0.601, 1.157, 25.539], [4.095, 8.842, 25.582], [9.364, 1.435, 21.493], [4.098, 1.156, 25.538], [6.612, 3.623, 15.5], [5.986, 5.265, 19.984], [2.095, 1.088, 16.96], [0.586, 2.638, 21.798], [5.848, 9.18, 23.775], [7.601, 3.601, 25.577], [5.848, 1.208, 23.58], [5.846, 7.698, 25.153], [3.884, 2.816, 18.259], [7.737, 9.364, 19.945], [9.417, 0.122, 19.918], [4.097, 5.038, 24.046], [2.346, 9.176, 23.771], [7.609, 5.355, 21.934], [9.348, 1.203, 23.581], [2.444, 8.169, 19.665], [7.596, 6.403, 25.517], [2.016, 0.789, 19.66], [2.368, 1.648, 21.591], [0.624, 5.349, 21.941], [5.906, 10.479, 20.082], [4.097, 3.599, 25.578], [7.675, 4.012, 20.296], [4.235, 9.318, 20.204], [5.825, 6.704, 21.372], [9.418, 10.102, 14.028], [2.233, 2.215, 18.388], [2.405, 1.496, 13.514], [7.08, 4.804, 12.19], [7.6, 9.63, 13.932], [5.044, 2.665, 15.052], [3.692, 3.527, 15.636], [7.878, 3.802, 18.114], [3.311, 7.889, 17.042], [3.733, 5.45, 18.344], [1.103, 9.274, 17.771], [7.543, 4.745, 16.685], [1.285, 6.108, 16.96], [9.588, 0.6, 15.394], [3.958, 10.003, 18.095], [2.425, 6.593, 18.174], [9.555, 5.427, 13.203], [9.051, 5.378, 16.063], [0.202, 6.387, 14.678], [2.371, 3.28, 20.183], [9.301, 5.371, 20.005], [2.581, 9.714, 16.938], [0.939, 3.389, 18.166], [5.889, 8.158, 17.257], [0.689, 10.064, 13.246], [6.533, 6.015, 17.328], [9.376, 2.838, 20.006], [9.498, 8.126, 19.843], [2.555, 9.781, 15.101]]}, "structure_after_r2SCAN": {"cell_angstrom": [10.5, 10.5, 31.0], "elements": "O Si O Si O O Si Si O Si O Si O O O O Si O O O O Si Si O O O Si O O O O O Si O O O O Si O O O O Si O O Si Si Si O O O Si O O Si O O O O O O Si Si O O O O O Si Si Si Si O Hf O O Hf O O O Hf Hf O O O Hf O Hf O Hf O O Hf O O O O Hf O O O O O Hf Hf O O Hf Hf O O Hf Hf O Hf O O Hf O O O O O O O O Hf O Hf O Hf O O O O O O Hf O O O Hf Hf Hf W W O O O W O O O O O W O O O W O O Y O O W O Y O O O O O", "tags": "00111000011111000101011110011001010101110110101111110011011000000000001111222222211212111121222212111111212122222222212111122221112212121111211111111111111111111111111111111", "positions_angstrom": [[10.264, 2.8, 5.691], [2.263, 7.018, 7.236], [5.206, 1.289, 15.723], [8.339, 5.934, 12.27], [4.047, 8.123, 10.756], [3.798, 2.827, 8.481], [10.419, 5.594, 7.731], [8.931, 3.667, 6.2], [3.517, 6.931, 6.233], [6.799, 8.293, 13.747], [5.863, 1.951, 9.825], [4.455, 2.708, 9.95], [2.648, 4.019, 12.697], [5.48, 10.259, 11.131], [2.628, 7.058, 8.816], [5.298, 7.05, 8.056], [6.586, 6.3, 8.649], [7.651, 7.316, 12.792], [7.691, 7.498, 8.714], [8.889, 6.251, 10.761], [1.378, 5.684, 7.052], [2.26, 10.521, 13.571], [4.55, 9.18, 11.856], [9.174, 2.533, 10.226], [0.066, 0.435, 10.792], [4.754, 1.205, 6.539], [3.985, 2.627, 6.876], [7.864, 0.341, 10.245], [0.862, 8.206, 21.616], [5.816, 10.239, 8.51], [1.142, 0.468, 6.322], [5.359, 8.528, 13.061], [9.658, 3.0, 8.761], [3.243, 9.85, 12.527], [2.437, 2.69, 6.328], [9.861, 8.536, 14.557], [10.167, 6.987, 8.508], [5.69, 5.193, 11.442], [4.813, 4.082, 10.674], [6.555, 7.798, 15.236], [7.506, 3.908, 5.414], [1.475, 8.516, 10.811], [6.294, 0.402, 9.905], [3.308, 9.922, 7.632], [8.964, 1.057, 12.616], [5.055, 7.336, 6.469], [0.42, 9.524, 10.129], [9.037, 7.354, 9.602], [6.192, 6.068, 10.188], [4.876, 2.652, 13.189], [9.494, 8.766, 10.184], [2.978, 5.617, 12.636], [1.452, 8.335, 6.728], [1.031, 9.946, 8.728], [2.625, 7.46, 10.366], [3.422, 2.023, 11.028], [5.306, 8.948, 6.246], [2.406, 6.108, 11.198], [4.634, 5.764, 12.552], [5.923, 6.235, 5.604], [10.247, 4.506, 8.914], [1.723, 9.815, 7.306], [6.281, 4.722, 6.175], [6.855, 5.044, 7.664], [4.933, 3.802, 6.247], [8.547, 2.899, 7.583], [9.44, 5.187, 6.51], [0.447, 2.175, 8.176], [0.943, 2.064, 6.607], [4.836, 10.209, 7.204], [3.323, 2.59, 12.545], [9.1, 1.099, 11.005], [1.72, 6.17, 19.654], [0.732, 9.61, 20.096], [0.802, 6.684, 25.462], [0.797, 9.125, 25.524], [9.551, 2.737, 25.101], [2.548, 6.733, 23.504], [4.297, 6.682, 25.461], [2.549, 1.485, 23.52], [2.548, 7.979, 25.093], [4.619, 4.203, 20.005], [7.842, 2.873, 21.754], [9.548, 9.458, 23.711], [7.658, 9.365, 18.0], [6.051, 2.737, 25.102], [4.115, 0.355, 21.747], [6.17, 1.679, 21.412], [4.151, 5.601, 21.597], [2.522, 7.055, 21.444], [6.045, 6.737, 23.503], [2.233, 6.364, 13.831], [0.801, 5.32, 23.986], [2.549, 4.203, 23.704], [7.8, 9.125, 25.526], [0.799, 3.882, 25.52], [7.888, 0.351, 21.858], [9.548, 7.981, 25.094], [6.23, 3.001, 19.848], [4.279, 8.166, 21.67], [7.72, 8.1, 21.304], [5.696, 8.145, 19.564], [4.427, 2.864, 21.591], [9.522, 7.033, 21.365], [4.299, 10.572, 24.002], [0.896, 0.345, 21.788], [9.552, 6.733, 23.507], [0.613, 4.358, 20.238], [7.8, 10.573, 24.004], [6.05, 4.208, 23.707], [7.8, 1.44, 25.479], [2.549, 2.735, 25.102], [0.799, 10.572, 24.003], [9.553, 4.203, 23.702], [7.802, 5.319, 23.983], [0.802, 1.438, 25.478], [4.297, 9.124, 25.522], [9.565, 1.692, 21.43], [4.3, 1.438, 25.477], [6.769, 3.842, 15.447], [6.181, 5.511, 19.944], [2.294, 1.335, 16.88], [0.783, 2.912, 21.746], [6.05, 9.462, 23.714], [7.802, 3.882, 25.517], [6.05, 1.489, 23.52], [6.048, 7.98, 25.093], [4.107, 3.021, 18.238], [7.954, 9.612, 19.859], [9.619, 0.374, 19.857], [4.299, 5.319, 23.985], [2.548, 9.458, 23.711], [7.814, 5.626, 21.881], [9.55, 1.484, 23.521], [2.65, 8.417, 19.638], [7.797, 6.685, 25.457], [2.186, 1.089, 19.598], [2.566, 1.938, 21.53], [0.822, 5.619, 21.882], [6.122, 10.708, 20.033], [4.298, 3.88, 25.518], [7.87, 4.261, 20.248], [4.44, 9.571, 20.147], [6.013, 6.968, 21.306], [9.4, 10.231, 14.016], [2.434, 2.467, 18.308], [2.554, 1.605, 13.571], [7.093, 4.837, 12.201], [7.599, 9.72, 13.801], [5.219, 2.849, 14.994], [3.873, 3.686, 15.622], [8.02, 4.026, 18.082], [3.492, 8.14, 17.028], [3.891, 5.672, 18.31], [1.269, 9.546, 17.796], [7.651, 4.97, 16.661], [1.472, 6.354, 16.899], [9.446, 0.675, 15.426], [4.133, 10.274, 18.07], [2.594, 6.829, 18.127], [9.54, 5.525, 13.225], [9.148, 5.661, 16.084], [0.236, 6.536, 14.621], [2.571, 3.565, 20.124], [9.492, 5.628, 19.951], [2.745, 9.95, 16.933], [1.144, 3.651, 18.116], [6.066, 8.361, 17.182], [0.719, 10.278, 13.332], [6.601, 6.196, 17.317], [9.574, 3.092, 19.95], [9.719, 8.375, 19.789], [2.658, 9.927, 15.106]]}, "run_times": ["melt and quench of 2 cells with the learned potential PET-MAD, 64 runs (173 atoms): 2,105 to 6,368 s each on 4 vCPUs (AMD EPYC, Intel Xeon).", "r²SCAN relaxation, 128 runs (173 atoms): 142 to 796 s each on 16 vCPUs (AMD EPYC, Intel Xeon).", "HSE06 single point, 4 runs (173 atoms): 520 to 941 s each on 16 vCPUs (AMD EPYC, Intel Xeon)."]}